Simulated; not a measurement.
{"formula": "Sr2Ge2Sb", "space_group": "P4/mbm", "property": "relaxed structure and formation energy", "method": {"name": "r²SCAN+rVV10", "program": "dft"}, "notes": ["A learned potential took the relaxation's first steps, and DFT finished it. No distortion of lower symmetry was looked for, except any that an order of spins or orbitals brings, so the crystal may be unstable against one.", "The values with spin–orbit coupling rest on a further run, with no atom moved. All the others leave it out.", "The hull is built from a list of measured and predicted phases of these elements, in the same method. Most of those were relaxed by a learned potential and then loosely by DFT, which in a few left the potential's cell as it was.", "The states at the Fermi level are averaged over about 0.1 eV.", "Our list of phases has no other structure of this formula, so none was compared."], "values": {"formation_energy_eV_per_atom": -0.705, "energy_above_hull_meV_per_atom": 127, "cohesive_energy_eV_per_atom": 3.67, "band_gap_eV": 0.0, "states_at_fermi_level_per_eV_per_atom": 0.25, "unenhanced_sommerfeld_coefficient_mJ_per_K2_per_mol_of_atoms": 0.59, "density_g_per_cm3": 5.32, "volume_Å3_per_atom": 27.62, "magnetic_order": "none", "formation_energy_with_spin_orbit_eV_per_atom": -0.706, "band_gap_with_spin_orbit_eV": 0.0, "states_at_fermi_level_with_spin_orbit_per_eV_per_atom": 0.24, "dimensions_of_bonding": 3, "is_polar": false, "nearest_neighbours_Å": {"Ge–Ge": 2.51, "Ge–Sb": 3.11, "Sr–Ge": 3.22}, "neighbours": {"Sr": "6 Ge (2 at 3.22 and 4 at 3.29 Å) and 4 Sb at 3.66 Å", "Ge": "1 Ge at 2.51 Å, 2 Sb at 3.11 Å and 6 Sr (2 at 3.22 and 4 at 3.29 Å)", "Sb": "4 Ge at 3.11 Å and 8 Sr at 3.66 Å"}, "shortest_distances_of_other_pairs_Å": {"Sr–Sr": 3.95}, "lowest_mixture_of_other_formulas": [{"formula": "SrGe2", "space_group": "P-3m1", "share_of_atoms": 0.45, "formation_energy_eV_per_atom": -0.594, "structure_is_from": "the Materials Project"}, {"formula": "Sr5Sb4", "space_group": "Cmce", "share_of_atoms": 0.45, "formation_energy_eV_per_atom": -1.254, "structure_is_by_analogy": true}, {"formula": "Ge", "share_of_atoms": 0.1}], "energy_above_that_mixture_meV_per_atom": 127}, "structure": {"cell": {"a": 7.734, "c": 4.617}, "sites": [["Sr", "4g", 0.1806, 0.6806, 0], ["Ge", "4h", 0.3854, 0.8854, 0.5], ["Sb", "2b", 0, 0, 0.5]], "relaxed_in": "r²SCAN+rVV10", "before_relaxation": {"source": "a calculated one from the Alexandria database", "space_group": "P4/mbm", "cell": {"a": 7.816, "c": 4.664}, "sites": [["Sr", "4g", 0.18, 0.68, 0], ["Ge", "4h", 0.3842, 0.8842, 0.5], ["Sb", "2b", 0, 0, 0.5]]}}, "notes_on_the_results": {"notes": ["The formation energy is relative to fcc Sr (ferromagnetic in r²SCAN+rVV10, unlike the real metal; the moments lower that metal by about 8 meV per Sr atom), diamond Ge and rhombohedral Sb.", "No moments survive from a start with parallel spins.", "Its electrons could fill whole bands, but these overlap the next by at least 1.63 eV."], "on_the_method": {"known_error": "On compounds with a large volume per atom in our tests, it missed measured formation enthalpies by 0.06 eV per atom and volumes by 1.7% on average. Its competing phases and elements may have used any of our builds. Put on one zero, their energies agreed within 0.13 meV per atom in nine of ten, but about one magnetic run in fifty ended in another state."}}, "run_times": {"relaxation_and_ground_state": ["The learned potential PET-MAD, first guess at the structure, which DFT may not use (10 atoms): 16 s on 4 vCPUs (AMD EPYC).", "r²SCAN+rVV10 single point, 4 runs (10 atoms): from 9 s (128 k-points, light settings) to 21 s (350 k-points) on 4 vCPUs (Intel Xeon), summing to 64 s.", "r²SCAN+rVV10 relaxation (10 atoms, 128 k-points, 4 steps): 7 s on 16 vCPUs (AMD EPYC).", "r²SCAN+rVV10 single point with band energies (10 atoms, 160 k-points, bands at 90 k-points): 6 s on 16 vCPUs (AMD EPYC).", "r²SCAN+rVV10 single point with density of states (10 atoms, 64 k-points, 512-point k-mesh for the density of states): 7 s on 16 vCPUs (AMD EPYC).", "r²SCAN+rVV10+SOC single point with density of states (10 atoms, 64 k-points, 512-point k-mesh for the density of states): 17 s on 16 vCPUs (AMD EPYC).", "Together these used 15 vCPU-minutes."]}}